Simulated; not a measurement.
{"formula": "K6AtCl5", "space_group": "C2/m", "property": "relaxed structure and formation energy", "method": {"name": "r²SCAN+rVV10", "program": "our DFT code", "known_error": "On compounds with a large volume per atom in our tests, it missed measured formation enthalpies by 0.06 eV per atom and volumes by 1.7% on average."}, "notes": ["A learned potential took the relaxation's first steps, and DFT finished it. No distortion of lower symmetry was looked for, except any that an order of spins or orbitals brings, so the crystal may be unstable against one.", "The values with spin–orbit coupling rest on a further run, with no atom moved. All the others leave it out. In our tests on six compounds, our DFT code and VASP differed by 0.01 eV per atom on average in the coupling's effect on the formation energy.", "The hull is built from a list of measured and predicted phases of these elements, in the same method. Most of those were relaxed by a learned potential and then loosely by DFT, which in a few left the potential's cell as it was.", "A label such as K1 counts that element's sites, in the structure's order.", "The formation energy is relative to bcc K, solid At₂ (a calculated form, as the solid has never been made) and Cl₂ molecules.", "Our list of phases has no other structure of this formula, so none was compared.", "Nearly all the compounds of At from which the hull is built are copies of like elements' compounds, so a missing competing phase is likelier than usual.", "Spin–orbit coupling, left out unless a result names it, is strong in At. In our r²SCAN tests it raised four astatides' formation energies by 0.2 eV per At atom, lowered KAtF₄'s by as much, and narrowed the astatides' gaps by up to 0.9 eV.", "Astatine has no stable isotope, so this crystal is radioactive.", "The gap in r²SCAN+rVV10 is typically 20 to 30% too narrow, by our tests.", "With spin–orbit coupling a gap in r²SCAN+rVV10 is usually too narrow, so it needn't be nearer the real one than the gap without."], "structure": {"cell": {"a": 7.865, "b": 13.596, "c": 7.845, "beta": 109.67}, "sites": [["K", "4i", 0.2683, 0, 0.7374], ["K", "8j", 0.2336, 0.321, 0.74], ["At", "2a", 0, 0, 0], ["Cl", "2d", 0, 0.5, 0.5], ["Cl", "4g", 0, 0.333, 0], ["Cl", "4h", 0, 0.1613, 0.5]], "relaxed_in": "r²SCAN+rVV10", "before_relaxation": {"source": "a guess, made by putting other elements into another crystal's structure, with its cell estimated from like compounds, by learned potentials and a fit to DFT's volumes", "space_group": "C2/m", "cell": {"a": 7.91, "b": 13.691, "c": 7.885, "beta": 109.61}, "sites": [["K", "4i", 0.2696, 0, 0.737], ["K", "8j", 0.2333, 0.3205, 0.7393], ["At", "2a", 0, 0, 0], ["Cl", "2d", 0, 0.5, 0.5], ["Cl", "4g", 0, 0.3332, 0], ["Cl", "4h", 0, 0.1608, 0.5]]}}, "values": {"formation_energy_eV_per_atom": -2.129, "energy_above_hull_meV_per_atom": 26, "band_gap_eV": 4.59, "gap_is_direct": true, "least_direct_gap_eV": 4.59, "density_g_per_cm3": 2.61, "volume_Å3_per_atom": 32.91, "magnetic_order": "none", "formation_energy_with_spin_orbit_eV_per_atom": -2.109, "band_gap_with_spin_orbit_eV": 3.93, "least_direct_gap_with_spin_orbit_eV": 3.93, "dimensions_of_bonding": 3, "is_polar": false, "nearest_neighbours_Å": {"K–Cl": 3.01, "K–At": 3.4}, "neighbours": {"K1": "5 Cl (1 at 3.01, 2 at 3.18 and 2 at 3.19 Å) and 1 At at 3.41 Å [KCl₅At octahedron, angles 86 to 94°]", "K2": "5 Cl at 3.05 to 3.26 Å and 1 At at 3.40 Å [KCl₅At octahedron, angles 85 to 94°]", "At": "6 K (4 at 3.40 and 2 at 3.41 Å)", "Cl1": "6 K (2 at 3.01 and 4 at 3.24 Å)", "Cl2": "6 K (2 at 3.17, 2 at 3.18 and 2 at 3.19 Å)", "Cl3": "6 K (2 at 3.05, 2 at 3.18 and 2 at 3.26 Å)"}, "lowest_mixture_of_other_formulas": [{"formula": "KCl", "space_group": "Fm-3m", "share_of_atoms": 0.833, "formation_energy_eV_per_atom": -2.288, "structure_is_from": "the Materials Project"}, {"formula": "KAt", "space_group": "Fm-3m", "share_of_atoms": 0.167, "formation_energy_eV_per_atom": -1.491, "structure_is_by_analogy": true}], "energy_above_that_mixture_meV_per_atom": 26}, "notes_on_the_results": {"notes": ["The relaxed crystal is itself among the listed phases, one built by analogy with a form of K₆ICl₅.", "No moments survive from a start with parallel spins.", "The band gap is direct, at Γ."]}, "run_times": {"relaxation_and_ground_state": ["The learned potential PET-MAD, first guess at the structure, which DFT may not use (12 atoms): 12 s on 4 vCPUs (AMD EPYC).", "Our DFT code, r²SCAN+rVV10 single point, 2 runs (12 atoms, 3×3×3 k-mesh): 34 s and 97 s (spin-polarised) on 4 vCPUs (Intel Xeon).", "Our DFT code, r²SCAN+rVV10 single point (12 atoms, 96 k-points): 15 s on 16 vCPUs (Intel Xeon).", "Our DFT code, r²SCAN+rVV10 relaxation (12 atoms, 3×3×3 k-mesh, 6 steps): 56 s on 16 vCPUs (Intel Xeon).", "Our DFT code, r²SCAN+rVV10 single point with band energies (12 atoms, 3×3×3 k-mesh, bands at 80 k-points): 13 s on 16 vCPUs (Intel Xeon).", "Our DFT code, r²SCAN+rVV10 single point with band energies (12 atoms, 3×3×3 k-mesh, bands at 5 k-points): 31 s on 4 vCPUs (Intel Xeon).", "Our DFT code, r²SCAN+rVV10+SOC single point with band energies, 2 runs (12 atoms, 3×3×3 k-mesh): 45 s (bands at 10 k-points) and 2.2 min (with a search for the band edges over many further k-points) on 16 vCPUs.", "Together these used 82 vCPU-minutes."]}}